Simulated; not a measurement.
{"formula": "Tb2Co3Ga9", "space_group": "Cmcm", "property": "orbital make-up of the electronic states", "method": {"name": "r²SCAN, with Löwdin's projections of the states", "program": "our DFT code", "known_error": "In our tests on 61 crystals, our DFT code and VASP agreed within 0.05 eV on a centre and 1 point on a share nine times in ten, but another choice of orbitals often changes a share by 10 to 60% of itself, and typically moves a centre by 0.1 eV, or by 0.3 for an early metal's d and 0.7 for a metal's p."}, "notes": ["Our DFT code projects the states on free atoms' orbitals, made orthogonal by Löwdin's method, and our own script averages over energy, so counts and shares are approximate.", "A shell's centre is the mean energy of the middle 80% of its filled states, over all its element's atoms, and its marks are the means around their 10% and 90% points. Its count includes its share of the bonds, so a formally empty shell has one too.", "Energies are from the Fermi level, and states are counted down to −12 eV, or −17 for Tb 5d, Ga 4s and Ga 4p. A shell may have gaps between its marks, so its centre is a mean and needn't be a level. Weight in a distant band can pull a mark far out, and the centre too.", "Densities of states are of both spins, and are converged to about 5%, except beside narrow peaks and in dips. Those at the Fermi level are averaged over about 0.1 eV, so beside a steep edge they take in its tail.", "The rest of the states lies in shells that aren't named, such as most elements' outer s, or in no orbital, as between the atoms. Most metals' empty p shells aren't projected on, so their neighbours' counts and shares take in part of that weight.", "The d shell of Tb is wide enough to take in part of the neighbours' states, so its weight in the filled states and at the Fermi level can be too high.", "The remaining notes are on the crystal's structure and ground state.", "Tb is calculated as trivalent, with its 4f electrons held in the core, so their moment and levels are left out. Its PAW file is pslibrary's, regenerated with an added f projector that was set by agreement with VASP."], "values": {"filled_shells": {"Tb 5d": {"electrons_per_atom": 2.5, "centre_eV": -2.78, "lower_mark_eV": -7.1, "upper_mark_eV": -0.4}, "Co 3d": {"electrons_per_atom": 8.0, "centre_eV": -1.43, "lower_mark_eV": -3.0, "upper_mark_eV": -0.6}, "Ga 4s": {"electrons_per_atom": 1.0, "centre_eV": -6.62, "lower_mark_eV": -10.3, "upper_mark_eV": -2.7}, "Ga 4p": {"electrons_per_atom": 2.1, "centre_eV": -3.69, "lower_mark_eV": -8.6, "upper_mark_eV": -0.8}}, "states_at_the_fermi_level_per_eV_per_atom": 0.36, "mean_states_per_eV_per_atom_in_ranges_from_the_fermi_level": {"−1.5 to 0 eV": 0.98, "−0.3 to 0 eV": 0.48, "0 to 0.3 eV": 0.27, "0 to 1.5 eV": 0.3}, "shares_at_the_fermi_level_percent": {"Co 3d": 45, "Ga 4p": 29, "Tb 5d": 19, "Ga 4s": 4, "the rest": 3}, "states_at_the_fermi_level_per_eV_per_atom_of_its_element": {"Tb 5d": 0.48, "Co 3d": 0.75, "Ga 4s": 0.022, "Ga 4p": 0.16}}, "structure": {"cell": {"a": 12.602, "b": 7.303, "c": 9.378}, "sites": [["Tb", "8g", 0.1648, 0.1674, 0.25], ["Co", "4a", 0, 0, 0], ["Co", "8e", 0.3291, 0, 0], ["Ga", "4c", 0, 0.877, 0.25], ["Ga", "8f", 0, 0.3355, 0.0581], ["Ga", "8g", 0.106, 0.5587, 0.25], ["Ga", "16h", 0.166, 0.1679, 0.5699]], "relaxed_in": "r²SCAN", "starting_structure": "a calculated one from the Materials Project"}, "ground_state": {"method": "r²SCAN", "program": "our DFT code", "energy_above_hull_meV_per_atom": 0, "magnetic_order_without_4f_moments": "none"}, "notes_on_the_results": {"notes": ["Within 1.5 eV of the Fermi level the density of states, per eV and atom and averaged over about 0.1 eV, is highest (1.82) at −1.15 eV. It stays above half of that from −1.73 to −0.73 eV, which reaches beyond those 1.5 eV. Within 1.5 eV of the Fermi level it is lowest (0.074) at +0.70 eV."]}, "run_times": {"this_property": ["Our DFT code, r²SCAN single point with density of states (28 atoms, 144 k-points, 847-point k-mesh for the density of states): 2.4 min on 16 vCPUs (AMD EPYC)."]}}